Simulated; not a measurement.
{"formula": "BaEr2CuO5", "space_group": "Pnma", "property": "the electronic and static permittivities, Born charges and optical vibrations at Γ", "method": {"name": "the dielectric response, starting from the crystal as relaxed in revPBE", "program": "Our DFT code and perhaps", "run_in": "revPBE", "as_run": ["Our DFT code calculated the response to a field by perturbation theory in revPBE, for the relaxed crystal, in its magnetic order and averaged over that order's domains."], "by_quantity": ["birefringence: revPBE, of the electrons alone, at long wavelengths; in size", "refractive index: revPBE, of the electrons alone, at long wavelengths"], "in_general": "Perturbation theory gives the electronic permittivity and, except in most magnets, the Born charges. Where it can't take the ground state's functional, another stands in. Harmonic vibrations give the ions' part. Against measurements, r²SCAN's electronic permittivity was typically 5% off (HSE06's 2%), at worst 31% high or 66% low, and the top frequency 3%. Across 120 crystals, r²SCAN's static permittivity was typically 4% off below 20, and 21% above. Our DFT code gives the electrons' response and force constants. A repeat uses VASP. Our own scripts take slopes where runs give only forces or Berry phases, impose symmetry and sum rules, find the modes, and apply Gonze and Lee's formulas.", "caveats": ["In our tests r²SCAN's ε∞ was 7% above measurement in GaAs, but 29% in Cu₂O, whose band edge has d states.", "Our PAW files hold the 4f electrons of Er in the core, as those of a trivalent ion, so its 4f moments and levels are left out unless a method treats that shell by name."]}, "caution": "Some of these results are doubtful; see the notes after them.", "structure": {"cell": {"a": 12.23, "b": 5.699, "c": 7.251}, "sites": [["Ba", "4c", 0.0953, 0.25, 0.0676], ["Er", "4c", 0.2139, 0.25, 0.612], ["Er", "4c", 0.4264, 0.25, 0.8966], ["Cu", "4c", 0.3387, 0.25, 0.2792], ["O", "4c", 0.401, 0.25, 0.5868], ["O", "8d", 0.069, -0.0042, 0.6579], ["O", "8d", 0.2284, 0.0028, 0.3561]], "relaxed_in": "revPBE", "starting_structure": "a measured one from the Crystallography Open Database"}, "values": {"electronic_permittivity": 6.22, "static_permittivity": null, "refractive_index": 2.494, "birefringence": 0.501, "lowest_optical_vibration_at_Γ_in_cm⁻¹": null, "highest_vibration_at_Γ_without_the_longitudinal_shift_in_cm⁻¹": null, "highest_vibration_at_Γ_with_the_longitudinal_shift_in_cm⁻¹": null}, "notes_on_the_results": {"notes": ["Our DFT code calculated the response to a field by perturbation theory in revPBE, for the relaxed crystal, in its magnetic order and averaged over that order's domains.", "Electronic permittivity ε∞, with the ions held: 6.65 along a, 7.22 along b and 4.78 along c, with a mean of 6.22. Well below the gap and above the vibrations, the mean gives a refractive index of 2.494, and the birefringence is 0.501. In revPBE, whose gaps are usually too narrow, the least direct gap is only 0.87 eV, so the index and the figures that follow from it may be too large. In our tests r²SCAN's ε∞ was 7% above measurement in GaAs, but 29% in Cu₂O, whose band edge has d states.", "Born charges in e, as means over directions, with their range over an element's sites: Ba +2.83, Er +3.63 to +4.16, Cu +1.50, O −2.63 to −2.37.", "The run for the vibrations at Γ was stopped at our time limit, so neither they nor the static permittivity are given."], "on_the_method": {"caveats": ["In revPBE, whose gaps are usually too narrow, the least direct gap is only 0.87 eV, so the index and the figures that follow from it may be too large."]}}, "run_times": {"this_calculation": ["Our DFT code, revPBE DFPT Γ-point phonons, permittivity and Born charges with their ground state, unfinished (72 atoms, 32 k-points, spin-polarised): 15 h on 32 vCPUs (Intel Xeon).", "Our DFT code, revPBE DFPT permittivity and Born charges with their ground state (72 atoms, 32 k-points, 144-point k-mesh for the field's response in a reduced basis, spin-polarised): 38 min on 32 vCPUs (AMD EPYC).", "Together these used 500 vCPU-hours."]}}